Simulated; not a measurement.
{"formula": "Rh3ZnIn3", "space_group": "R-3m", "property": "Bader charges", "method": {"name": "r²SCAN, with Bader's analysis of the density", "program": "our DFT code", "known_error": "In our tests on over 100 crystals, our DFT code's and VASP's mean charges of an element differed by 0.01 e in the median, and by about 0.3 e at most, in perchlorates, where our DFT code's match a calculation with all the electrons."}, "notes": ["A Bader charge is not an oxidation state: in a salt it's usually smaller, and in an alloy it also counts how the atoms share the space.", "Our own script averages the atoms' charges, and gives any maximum of the density on a bond between two like atoms of a non-metal or metalloid to those atoms.", "Electrons between the atoms, as in an electride, count as an atom's unless the density has a maximum there."], "caution": "The crystal's structure or ground state is in some doubt; see the notes after the results.", "values": {"mean_charges_e": {"Rh": -0.72, "Zn": 0.39, "In": 0.59}, "mean_basin_volumes_Å3": {"Rh": 19.0, "Zn": 13.9, "In": 17.3}}, "structure": {"cell": {"a": 8.815, "c": 5.479}, "sites": [["Rh", "9d", 0.5, 0, 0.5], ["Zn", "3a", 0, 0, 0], ["In", "9e", 0.5, 0, 0]], "relaxed_in": "r²SCAN", "starting_structure": "a calculated one from the Alexandria database"}, "ground_state": {"method": "r²SCAN", "program": "our DFT code", "energy_above_hull_meV_per_atom": 38, "magnetic_order": "ferromagnetic"}, "notes_on_the_results": {"notes": ["The remaining notes are on the crystal's structure and ground state.", "DFT often gives a metal weak moments that the real one lacks, so this one's may not be real."]}, "run_times": {"this_property": ["Our DFT code, r²SCAN single point with Bader charges (7 atoms, 9×9×9 k-mesh, spin-polarised): 62 s on 4 vCPUs (AMD EPYC)."]}}